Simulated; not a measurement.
{"formula": "AgCuSc2O4", "space_group": "P-6m2", "property": "large polarons", "method": {"name": "r²SCAN, by Fröhlich's model and Feynman's solution of it, from the band masses, the Born charges and the vibrations at Γ", "program": "dft", "known_error": "In our tests on six simple semiconductors and halides, the electrons' coupling lay within 20% of the value that follows from measurements in five (listed by Devreese, arXiv:cond-mat/0004497) and was half of it in CuCl (whose measured phonon we took from memory), and holes, edges of d or f bands and compounds of Pb, Bi or Po weren't tested."}, "notes": ["Masses are in electron masses, at the polar phonons' energy from each band edge, and α is the Fröhlich coupling. The model leaves out short-range forces, which can trap a carrier whatever its α.", "The remaining notes are on the crystal's structure and ground state.", "r²SCAN binds monovalent Cu in oxides too weakly against divalent Cu and the metal, by about 0.1 eV for each Cu atom in our test against measurement. So it makes Cu₂O unstable against CuO and Cu, though the real one is stable.", "r²SCAN puts Cu's and Ag's filled d levels too high, so such a compound's gap is typically 0.8 to 1.5 eV too narrow, and can close."], "values": {"electron_frohlich_coupling": 1.52, "electron_polaron_binding_meV": 106, "electron_polaron_mass_m_e": 1.5, "hole_frohlich_coupling": 3.37, "hole_polaron_binding_meV": null, "hole_polaron_mass_m_e": null, "mean_longitudinal_polar_phonon_meV": 69}, "structure": {"cell": {"a": 3.21, "c": 11.877}, "sites": [["Ag", "1a", 0, 0, 0], ["Cu", "1d", "1/3", "2/3", 0.5], ["Sc", "2i", "2/3", "1/3", 0.2608], ["O", "2g", 0, 0, 0.1748], ["O", "2h", "1/3", "2/3", 0.3467]], "relaxed_in": "r²SCAN", "starting_structure": "a calculated one from the Open Quantum Materials Database"}, "ground_state": {"method": "r²SCAN", "program": "dft", "energy_above_hull_meV_per_atom": 59, "magnetic_order": "none"}, "notes_on_the_results": {"notes": ["ε∞ is 5.46 and ε₀ is 12.3, and 1/ε∞ − 1/ε₀, as a mean over directions, is 0.100. The longitudinal polar modes that screen most lie between 55 and 84 meV.", "Electrons, at Γ: the conductivity mass is 1.1, and α uses ⟨√m⟩² = 1.1. Summed over the polar modes, α is 1.52, and with a mean phonon of 68 meV the length √(ħ/2mω) is 7.1 Å. The polaron is bound by 106 meV, and its mass is 1.5. With the band's anisotropy, the coupling adds to the polaron's mass, to first order, as α = 1.75 would in a round band. By direction and band, the masses run from about 0.47 to 1.9 or more, so one mass stands for them only roughly.", "Holes, at H: the conductivity mass is 4.4, and α uses ⟨√m⟩² = 6.1. Summed over the polar modes, α is 3.37, and with a mean phonon of 70 meV the length √(ħ/2mω) is 3.0 Å. The polaron is bound by 247 meV, and its mass is 13. With the band's anisotropy, the coupling adds to the polaron's mass, to first order, as α = 4.50 would in a round band. By direction and band, the masses run from about 3.2 to 66 or more, so one mass stands for them only roughly. The polaron's binding and mass count as no value, and α is rough, since the length is too short for a model that treats the crystal as a continuum.", "Each band within 0.12 eV of an edge is calculated out to 0.4 Å⁻¹ from it, and interpolated smoothly between the calculated directions. The conductivity mass is from the carriers' mean squared speed in those bands, by Boltzmann's weights. Their kT is set to two fifths of the phonons' energy, so that a parabolic band's current would be carried at that energy.", "For the coupling and the range of masses, a band is taken as a parabola in each direction, which understates α and the polaron's mass where it flattens further out. Where it doesn't reach the phonons' energy, the parabola is fitted where it comes nearest to that, and is rough. In the coupling, a split-off band counts by its Boltzmann factor at 300 K, or is left out if it's over 0.04 eV away and flat in some direction. A polaron's mass is the conductivity mass times the factor that Feynman's whole solution gives for the ellipsoid that best fits its band."]}, "run_times": {"this_property": ["r²SCAN DFPT Γ-point phonons, permittivity and Born charges with their ground state (8 atoms, 243 k-points, further k-points of its own for the field's response): 20 s on 16 vCPUs (AMD EPYC).", "r²SCAN single point with band energies, 5 runs (8 atoms, 98 k-points): from 6 s (bands at 6 k-points) to 17 s (bands at 56 k-points) on 4 vCPUs (AMD EPYC), summing to 52 s.", "r²SCAN single point with band energies, 4 runs (8 atoms, 98 k-points, bands at 14 k-points): 13 to 24 s each on 4 vCPUs (Intel Xeon), summing to 75 s.", "Together these used 14 vCPU-minutes."]}}